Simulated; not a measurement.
{"formula": "RbScGeBr6", "space_group": "P312", "property": "orbital make-up of the electronic states", "method": {"name": "r²SCAN+rVV10, with Löwdin's projections of the states", "program": "our DFT code", "known_error": "In our tests on 61 crystals, our DFT code and VASP agreed within 0.05 eV on a centre and 1 point on a share nine times in ten, but another choice of orbitals often changes a share by 10 to 60% of itself, and typically moves a centre by 0.1 eV, or by 0.3 for an early metal's d and 0.7 for a metal's p."}, "notes": ["Our DFT code projects the states on free atoms' orbitals, made orthogonal by Löwdin's method, and our own script averages over energy, so counts and shares are approximate.", "A shell's centre is the mean energy of the middle 80% of its filled states, over all its element's atoms, and its marks are the means around their 10% and 90% points. Its count includes its share of the bonds, so a formally empty shell has one too.", "Energies are from the valence-band top, and states are counted down to −17 eV. A shell may have gaps between its marks, so its centre is a mean and needn't be a level. Weight in a distant band can pull a mark far out, and the centre too.", "The shares of the highest filled and the lowest empty state are means over any states that are degenerate with them. Those within 0.3 eV can differ, since a flatter band nearby can outweigh that state.", "The rest of the states lies in shells that aren't named, such as most elements' outer s, or in no orbital, as between the atoms. Most metals' empty p shells aren't projected on, so their neighbours' counts and shares take in part of that weight.", "The d shell of Sc is wide enough to take in part of the neighbours' states, so its weight in the filled states can be too high.", "These states are calculated without spin–orbit coupling, which would split Br 4p and Rb 4p.", "The remaining notes are on the crystal's structure and ground state.", "The gap of a halide in r²SCAN+rVV10 is typically 25 to 35% too narrow, by our tests."], "values": {"filled_shells": {"Rb 4p": {"electrons_per_atom": 6.0, "centre_eV": -9.77, "lower_mark_eV": -9.8, "upper_mark_eV": -9.8}, "Sc 3d": {"electrons_per_atom": 1.5, "centre_eV": null, "lower_mark_eV": null, "upper_mark_eV": -1.3}, "Ge 4s": {"electrons_per_atom": 2.0, "centre_eV": -5.79, "lower_mark_eV": -8.6, "upper_mark_eV": 0.0}, "Ge 4p": {"electrons_per_atom": 1.6, "centre_eV": null, "lower_mark_eV": null, "upper_mark_eV": -2.0}, "Br 4p": {"electrons_per_atom": 5.4, "centre_eV": -2.05, "lower_mark_eV": -3.4, "upper_mark_eV": -1.0}}, "shares_within_0.3_eV_of_the_valence_band_top_percent": {"Br 4p": 72, "Ge 4s": 23, "Sc 3d": 4, "the rest": 1}, "shares_within_0.3_eV_of_the_conduction_band_bottom_percent": {"Sc 3d": 85, "Br 4p": 8, "Ge 4p": 3, "the rest": 3}, "shares_of_the_highest_filled_state_percent": {"Br 4p": 73, "Ge 4s": 23, "Sc 3d": 3, "the rest": 1}, "shares_of_the_lowest_empty_state_percent": {"Sc 3d": 86, "Br 4p": 6, "Ge 4p": 5, "the rest": 3}}, "structure": {"cell": {"a": 7.058, "c": 7.312}, "sites": [["Rb", "1a", 0, 0, 0], ["Sc", "1d", "1/3", "2/3", 0.5], ["Ge", "1f", "2/3", "1/3", 0.5], ["Br", "6l", 0.0143, 0.3781, 0.7123]], "relaxed_in": "r²SCAN+rVV10", "starting_structure": "a calculated one from the Alexandria database"}, "ground_state": {"method": "r²SCAN+rVV10", "program": "our DFT code", "energy_above_hull_meV_per_atom": 34, "magnetic_order": "none"}, "notes_on_the_results": {"notes": ["Part of Sc 3d lies far down, among the s bands, which pull its lower mark down to −9.3 eV, and can pull its centre too, which comes out at −2.60 eV, so neither is given as a value.", "Part of Ge 4p lies far down, among the s bands, which pull its lower mark down to −14.2 eV, and can pull its centre too, which comes out at −4.28 eV, so neither is given as a value.", "The highest energy at which Rb 4p holds most of the states is −9.75 eV, and the next band begins 2.40 eV above that."]}, "run_times": {"this_property": ["Our DFT code, r²SCAN+rVV10 single point with density of states (9 atoms, 4×4×4 k-mesh, 648-point k-mesh for the density of states): 29 s on 16 vCPUs (Intel Xeon)."]}}